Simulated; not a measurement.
{"material": "amorphous SiO₂/largely crystalline HfO₂ with an oxide layer of 75% Ba and 25% Pb", "family": "dipole layers between amorphous silica and largely crystalline hafnia", "design": {"dopant": "Pb", "codopant": "Ba", "share": 75}, "added_cations_1e14_per_cm2": {"Ba": 5.44, "Pb": 1.81}, "method": "Learned potentials made this structure. NEP89 quenched the two films, and PET-MAD relaxed them, and then, with every mass set to 25 u, melted the middle of the stack at 5000 K, held it at 3200 K for 4.5 ps, cooled it to 1400 K in 9 ps and then to 100 K, and relaxed it. r²SCAN at 500 eV (PAW, Γ point, dipole correction) then relaxed it for up to 12 steps, towards 0.12 eV/Å. Atoms tagged 0 stayed where the potentials put them, and those tagged 2 moved as one body. The undoped stacks' and crystalline oxides' values were calculated beforehand in the DFT code, with the same PAW files. A threshold shift is the vacuum step of a blank, which is the same stack with a layer of HfO₂, less this stack's.", "check_against_measurements": "This method missed its check: for six elements, differences between mean shifts were 0.32 V off, where 0.25 was allowed and predicting no change gives 0.44. That supports a large change's direction, and not its size. The other quantities are unchecked. No measured shift was compared for Ba. No measured shift was compared for Pb.", "limits": "There is no silicon channel, gate metal or fixed charge, and the layer was put at the interface by hand. The potentials have no explicit long-range electrostatics. PET-MAD's energies favour large dipoles more than r²SCAN's do, so it probably exaggerates differences between layers. The slab's free faces can set its gap. The melt's height is fixed by an assumed volume for each oxide, which the added thickness mostly repeats.", "note": "This is one small glass. Its step scatters from glass to glass by 0.6 to 1.2 V, depending on the layer, so only the mean of many is a prediction. A state's shares are as the DFT code divides it among the atoms, and another division would give other shares.", "zero_of_the_shifts": "The blank only adds HfO₂ to HfO₂, which should shift nothing, yet its vacuum step lies 0.26 ± 0.05 V from that of the stack with no layer, for an unknown cause. So the zero of these shifts is unsure by about that much, and those from the blank were mostly more negative than the measured ones.", "threshold_shift_of_all_cells_V": {"mean": -1.368, "standard_error": 0.085, "cells": 128, "mean_from_the_stack_with_no_layer": -1.103}, "r2SCAN": {"vacuum_step_hafnia_less_silica_eV": -0.835, "slab_gap_eV": 3.762, "highest_filled_state_shares": {"Si": 0.0, "O": 0.95, "Hf": 0.05, "Ba": 0.0, "Pb": 0.0}, "lowest_empty_state_shares": {"Si": 0.0, "O": 0.43, "Hf": 0.1, "Ba": 0.02, "Pb": 0.45}, "threshold_shift_V": -0.017, "largest_force_left_eV_per_angstrom": 0.12, "dopants": {"Ba": {"effective_coordination_number": 6.11, "oxygen_bond_angstrom": 2.716, "share_of_its_oxygens_on_Si": 0.5, "share_of_its_oxygens_on_Hf": 0.59}, "Pb": {"effective_coordination_number": 4.06, "oxygen_bond_angstrom": 2.428, "share_of_its_oxygens_on_Si": 0.22, "share_of_its_oxygens_on_Hf": 0.89}}, "Si_O_Si_bridges": 43, "oxygens_on_one_Si": 10, "O_O_bonds": 0}, "structure_from_the_learned_potentials": {"cell_angstrom": [10.5, 10.5, 30.0], "elements": "Si O Si O O O O O O Si O O O O Si Si O Si O Si O O O O Si O Si Si O O Si O O Si Si Si O O O Si O Si O O O Si Si Si Si O O O O O O O O O O O Si Si O O Si O O Si O O O O O O O Hf Hf O O Hf O O O Hf O O Hf O Hf O O Hf O Hf O O Hf Hf O O Hf O O Hf O O O O Hf Hf Hf O O O O O Hf O Hf O O O O O O O O Hf Hf O O O Hf Hf Hf O O O O O O Hf Hf O Ba O O O O Pb O Pb O O Ba Ba Ba Ba O Ba", "tags": "0001010000110101000111100111100111110110010100100001100100011101111000111121211111212121212121111122121121212222111221222221121112212212122212221111111111111111", "positions_angstrom": [[9.522, 5.212, 6.637], [1.116, 10.161, 7.848], [8.882, 2.516, 6.63], [1.833, 0.046, 12.92], [2.77, 6.05, 5.805], [7.638, 3.112, 12.147], [8.828, 3.955, 5.853], [6.67, 3.954, 9.203], [2.35, 8.626, 5.922], [1.227, 9.735, 6.258], [0.815, 8.876, 14.66], [8.802, 4.786, 13.519], [7.623, 1.512, 6.363], [4.553, 8.225, 10.34], [9.323, 7.994, 6.577], [3.386, 4.471, 9.348], [2.025, 3.406, 5.542], [4.542, 7.228, 9.088], [2.175, 1.933, 7.593], [2.827, 0.474, 11.598], [8.148, 0.787, 10.89], [0.83, 1.99, 9.7], [2.633, 2.09, 11.674], [5.944, 7.46, 8.269], [6.15, 8.318, 6.889], [4.198, 10.183, 11.962], [7.629, 4.871, 14.758], [9.842, 8.155, 9.681], [2.527, 0.171, 9.988], [8.635, 5.38, 8.005], [1.447, 2.0, 6.136], [8.234, 8.536, 10.135], [5.788, 1.938, 11.008], [7.11, 7.097, 13.064], [8.215, 4.597, 11.937], [1.407, 2.926, 10.916], [1.71, 0.561, 5.415], [4.197, 3.118, 9.529], [7.286, 5.947, 11.876], [3.375, 7.465, 6.373], [9.518, 6.581, 5.794], [7.099, 1.624, 11.877], [7.717, 8.217, 6.469], [4.267, 5.762, 9.74], [3.365, 7.484, 7.998], [2.111, 4.739, 6.518], [1.829, 10.092, 14.539], [8.258, 4.146, 8.98], [6.875, 0.624, 7.529], [3.033, 4.495, 7.814], [9.944, 7.774, 8.083], [5.915, 8.137, 12.656], [0.386, 3.449, 11.996], [5.924, 9.937, 6.982], [8.842, 2.826, 8.228], [10.167, 9.827, 9.953], [4.935, 7.755, 5.918], [0.576, 4.932, 7.017], [10.242, 9.147, 5.888], [0.135, 7.256, 10.665], [8.556, 10.13, 9.852], [5.711, 2.675, 9.577], [5.98, 1.523, 8.522], [8.417, 7.846, 13.586], [4.492, 8.552, 11.932], [8.892, 4.508, 10.447], [6.636, 6.152, 14.374], [1.67, 0.915, 8.745], [10.326, 1.927, 6.258], [8.086, 10.448, 8.374], [2.097, 4.325, 10.314], [3.341, 7.783, 12.721], [8.497, 5.113, 16.096], [0.08, 0.951, 18.79], [1.501, 4.575, 24.581], [3.139, 1.219, 16.498], [8.506, 6.02, 23.05], [0.408, 8.646, 19.984], [3.024, 5.583, 18.669], [10.195, 6.742, 20.162], [4.866, 5.291, 16.659], [3.35, 0.845, 18.399], [6.749, 2.185, 22.575], [0.002, 2.128, 20.423], [1.494, 2.132, 24.518], [9.141, 9.945, 17.323], [3.249, 3.428, 24.157], [10.44, 5.631, 18.45], [6.751, 3.434, 24.161], [3.414, 4.722, 14.064], [5.004, 9.826, 24.577], [3.32, 1.755, 20.18], [10.248, 7.427, 22.56], [3.085, 4.868, 20.548], [8.959, 0.818, 20.825], [1.678, 0.712, 20.939], [9.86, 1.279, 16.823], [9.286, 9.797, 19.343], [6.754, 10.154, 22.764], [8.506, 9.832, 24.575], [5.251, 5.399, 18.613], [3.254, 4.898, 22.765], [4.639, 1.847, 15.437], [7.064, 7.647, 20.231], [10.25, 10.154, 22.754], [1.79, 3.288, 20.215], [3.248, 2.177, 22.569], [1.512, 6.096, 20.942], [5.004, 0.769, 23.055], [10.254, 8.681, 24.143], [1.501, 0.766, 23.042], [10.242, 2.181, 22.563], [4.398, 3.465, 19.704], [2.814, 3.263, 16.553], [8.764, 7.734, 19.009], [8.502, 2.139, 24.527], [5.004, 6.017, 23.054], [8.439, 6.239, 20.964], [3.255, 8.68, 24.147], [6.764, 7.433, 22.568], [3.257, 7.426, 22.565], [3.256, 10.15, 22.757], [4.998, 4.578, 24.585], [9.297, 3.522, 19.822], [7.359, 9.536, 20.02], [1.503, 7.384, 24.513], [4.809, 0.776, 20.948], [1.583, 4.746, 17.448], [8.84, 4.14, 17.964], [8.513, 7.389, 24.526], [6.753, 4.905, 22.772], [9.272, 1.387, 14.931], [8.502, 0.773, 23.049], [1.503, 6.012, 23.046], [4.537, 3.875, 15.32], [4.996, 2.135, 24.531], [6.983, 4.515, 18.631], [5.009, 7.385, 24.524], [8.503, 4.583, 24.582], [10.252, 4.899, 22.761], [4.856, 5.872, 20.825], [6.759, 8.682, 24.153], [10.249, 3.429, 24.153], [1.504, 9.826, 24.568], [6.812, 2.081, 19.929], [3.248, 9.926, 15.323], [6.618, 3.605, 14.871], [0.142, 3.284, 17.102], [8.246, 2.263, 17.492], [2.63, 8.961, 20.55], [6.995, 0.721, 13.161], [6.957, 1.134, 15.337], [5.862, 7.245, 18.74], [1.397, 5.869, 15.942], [9.5, 9.971, 12.94], [3.722, 7.239, 15.202], [1.488, 6.158, 12.277], [9.635, 7.557, 16.171], [1.32, 0.915, 15.531], [0.698, 3.366, 14.397]]}, "structure_after_r2SCAN": {"cell_angstrom": [10.5, 10.5, 30.0], "elements": "Si O Si O O O O O O Si O O O O Si Si O Si O Si O O O O Si O Si Si O O Si O O Si Si Si O O O Si O Si O O O Si Si Si Si O O O O O O O O O O O Si Si O O Si O O Si O O O O O O O Hf Hf O O Hf O O O Hf O O Hf O Hf O O Hf O Hf O O Hf Hf O O Hf O O Hf O O O O Hf Hf Hf O O O O O Hf O Hf O O O O O O O O Hf Hf O O O Hf Hf Hf O O O O O O Hf Hf O Ba O O O O Pb O Pb O O Ba Ba Ba Ba O Ba", "tags": "0001010000110101000111100111100111110110010100100001100100011101111000111121211111212121212121111122121121212222111221222221121112212212122212221111111111111111", "positions_angstrom": [[9.522, 5.212, 6.637], [1.116, 10.161, 7.848], [8.882, 2.516, 6.63], [1.855, -0.094, 12.821], [2.77, 6.05, 5.805], [7.734, 3.028, 12.124], [8.828, 3.955, 5.853], [6.67, 3.954, 9.203], [2.35, 8.626, 5.922], [1.227, 9.735, 6.258], [0.88, 8.626, 14.485], [8.874, 4.716, 13.489], [7.623, 1.512, 6.363], [4.576, 8.228, 10.331], [9.323, 7.994, 6.577], [3.395, 4.464, 9.348], [2.025, 3.406, 5.542], [4.542, 7.228, 9.088], [2.175, 1.933, 7.593], [2.858, 0.424, 11.557], [8.182, 0.761, 10.86], [0.817, 1.964, 9.696], [2.597, 2.037, 11.687], [5.944, 7.46, 8.269], [6.15, 8.318, 6.889], [4.242, 10.155, 11.944], [7.691, 4.716, 14.712], [9.87, 8.141, 9.68], [2.578, 0.175, 9.942], [8.635, 5.38, 8.005], [1.447, 2.0, 6.136], [8.265, 8.518, 10.138], [5.815, 1.938, 11.015], [7.125, 6.982, 13.052], [8.283, 4.521, 11.919], [1.408, 2.905, 10.894], [1.71, 0.561, 5.415], [4.206, 3.113, 9.536], [7.307, 5.844, 11.864], [3.375, 7.465, 6.373], [9.518, 6.581, 5.794], [7.135, 1.569, 11.856], [7.717, 8.217, 6.469], [4.266, 5.762, 9.736], [3.365, 7.484, 7.998], [2.111, 4.739, 6.518], [1.908, 9.83, 14.397], [8.258, 4.146, 8.98], [6.875, 0.624, 7.529], [3.033, 4.495, 7.814], [9.944, 7.774, 8.083], [5.901, 8.01, 12.674], [0.363, 3.436, 11.942], [5.924, 9.937, 6.982], [8.842, 2.826, 8.228], [10.195, 9.813, 9.924], [4.935, 7.755, 5.918], [0.576, 4.932, 7.017], [10.242, 9.147, 5.888], [0.174, 7.262, 10.676], [8.585, 10.108, 9.831], [5.721, 2.672, 9.585], [5.98, 1.523, 8.522], [8.424, 7.748, 13.56], [4.506, 8.512, 11.93], [8.93, 4.483, 10.422], [6.698, 6.016, 14.366], [1.67, 0.915, 8.745], [10.326, 1.927, 6.258], [8.086, 10.448, 8.374], [2.103, 4.296, 10.306], [3.326, 7.757, 12.685], [8.561, 4.905, 16.051], [0.262, 0.626, 18.59], [1.685, 4.213, 24.377], [3.278, 0.949, 16.31], [8.69, 5.658, 22.847], [0.611, 8.329, 19.766], [3.181, 5.247, 18.5], [10.388, 6.439, 20.016], [4.978, 4.986, 16.506], [3.564, 0.53, 18.183], [6.933, 1.823, 22.371], [0.181, 1.786, 20.237], [1.678, 1.77, 24.314], [9.265, 9.662, 17.136], [3.434, 3.066, 23.953], [10.595, 5.307, 18.312], [6.935, 3.073, 23.958], [3.562, 4.562, 13.891], [5.188, 9.464, 24.374], [3.502, 1.403, 19.981], [10.432, 7.065, 22.356], [3.254, 4.504, 20.365], [9.147, 0.456, 20.63], [1.866, 0.348, 20.733], [9.997, 0.998, 16.665], [9.455, 9.468, 19.148], [6.938, 9.792, 22.56], [8.691, 9.47, 24.372], [5.412, 5.07, 18.454], [3.438, 4.537, 22.562], [4.746, 1.584, 15.214], [7.248, 7.312, 20.035], [10.434, 9.792, 22.55], [1.96, 2.932, 20.042], [3.433, 1.816, 22.366], [1.688, 5.741, 20.748], [5.188, 0.407, 22.852], [10.438, 8.319, 23.94], [1.686, 0.404, 22.839], [10.427, 1.819, 22.36], [4.564, 3.11, 19.514], [2.91, 2.984, 16.34], [8.957, 7.419, 18.831], [8.686, 1.777, 24.323], [5.188, 5.655, 22.85], [8.625, 5.892, 20.76], [3.439, 8.318, 23.944], [6.948, 7.071, 22.365], [3.442, 7.064, 22.361], [3.44, 9.788, 22.553], [5.182, 4.216, 24.382], [9.453, 3.17, 19.679], [7.521, 9.198, 19.812], [1.687, 7.022, 24.309], [4.973, 0.402, 20.744], [1.717, 4.471, 17.287], [8.989, 3.845, 17.85], [8.698, 7.027, 24.322], [6.937, 4.543, 22.568], [9.368, 1.167, 14.782], [8.686, 0.411, 22.845], [1.687, 5.65, 22.843], [4.627, 3.626, 15.132], [5.181, 1.773, 24.327], [7.124, 4.168, 18.505], [5.193, 7.023, 24.32], [8.687, 4.221, 24.378], [10.437, 4.537, 22.558], [5.03, 5.514, 20.627], [6.943, 8.32, 23.95], [10.433, 3.067, 23.949], [1.689, 9.464, 24.364], [6.985, 1.713, 19.737], [3.336, 9.655, 15.158], [6.718, 3.422, 14.755], [0.272, 3.002, 16.942], [8.387, 1.981, 17.336], [2.842, 8.615, 20.33], [7.01, 0.61, 13.094], [7.054, 0.897, 15.274], [6.049, 6.915, 18.542], [1.52, 5.614, 15.796], [9.544, 9.818, 12.848], [3.924, 7.007, 15.11], [1.477, 6.102, 12.339], [9.754, 7.285, 16.057], [1.414, 0.634, 15.41], [0.796, 3.102, 14.284]]}, "run_times": ["melt and quench of 2 cells with the learned potential PET-MAD, 64 runs (160 atoms): 2,989 to 5,808 s each on 4 vCPUs (AMD EPYC, Intel Xeon).", "r²SCAN relaxation, 128 runs (160 atoms): 133 to 1,210 s each on 16 vCPUs (AMD EPYC, Intel Xeon).", "HSE06 single point, 4 runs (160 atoms): 426 to 1,100 s each on 16 vCPUs (AMD EPYC, Intel Xeon)."]}